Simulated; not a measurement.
{"material": "amorphous SiO₂/largely crystalline HfO₂ with an oxide layer of 50% Rb and 50% Ta", "family": "dipole layers between amorphous silica and largely crystalline hafnia", "design": {"dopant": "Rb", "codopant": "Ta", "share": 50}, "added_cations_1e14_per_cm2": {"Rb": 3.63, "Ta": 3.63}, "method": "Learned potentials made this structure. NEP89 quenched the two films, and PET-MAD relaxed them, and then, with every mass set to 25 u, melted the middle of the stack at 5000 K, held it at 3200 K for 4.5 ps, cooled it to 1400 K in 9 ps and then to 100 K, and relaxed it. r²SCAN at 500 eV (PAW, Γ point, dipole correction) then relaxed it for up to 12 steps, towards 0.12 eV/Å. Atoms tagged 0 stayed where the potentials put them, and those tagged 2 moved as one body. The undoped stacks' and crystalline oxides' values were calculated beforehand in the DFT code, with the same PAW files. A threshold shift is the vacuum step of a blank, which is the same stack with a layer of HfO₂, less this stack's.", "check_against_measurements": "This method missed its check: for six elements, differences between mean shifts were 0.32 V off, where 0.25 was allowed and predicting no change gives 0.44. That supports a large change's direction, and not its size. The other quantities are unchecked. No measured shift was compared for Rb.", "limits": "There is no silicon channel, gate metal or fixed charge, and the layer was put at the interface by hand. The potentials have no explicit long-range electrostatics. PET-MAD's energies favour large dipoles more than r²SCAN's do, so it probably exaggerates differences between layers. The slab's free faces can set its gap. The melt's height is fixed by an assumed volume for each oxide, which the added thickness mostly repeats.", "note": "This is one small glass. Its step scatters from glass to glass by 0.6 to 1.2 V, depending on the layer, so only the mean of many is a prediction. A state's shares are as the DFT code divides it among the atoms, and another division would give other shares.", "zero_of_the_shifts": "The blank only adds HfO₂ to HfO₂, which should shift nothing, yet its vacuum step lies 0.26 ± 0.05 V from that of the stack with no layer, for an unknown cause. So the zero of these shifts is unsure by about that much, and those from the blank were mostly more negative than the measured ones.", "threshold_shift_of_all_cells_V": {"mean": -1.18, "standard_error": 0.084, "cells": 128, "mean_from_the_stack_with_no_layer": -0.916}, "r2SCAN": {"vacuum_step_hafnia_less_silica_eV": 1.112, "slab_gap_eV": 3.469, "highest_filled_state_shares": {"O": 0.95, "Si": 0.0, "Hf": 0.05, "Rb": 0.0, "Ta": 0.0}, "lowest_empty_state_shares": {"O": 0.66, "Si": 0.3, "Hf": 0.0, "Rb": 0.04, "Ta": 0.0}, "threshold_shift_V": -1.566, "largest_force_left_eV_per_angstrom": 0.093, "dopants": {"Rb": {"effective_coordination_number": 5.4, "oxygen_bond_angstrom": 2.964, "share_of_its_oxygens_on_Si": 0.67, "share_of_its_oxygens_on_Hf": 0.29}, "Ta": {"effective_coordination_number": 5.21, "oxygen_bond_angstrom": 1.954, "share_of_its_oxygens_on_Si": 0.21, "share_of_its_oxygens_on_Hf": 0.68}}, "Si_O_Si_bridges": 44, "oxygens_on_one_Si": 8, "O_O_bonds": 0}, "structure_from_the_learned_potentials": {"cell_angstrom": [10.5, 10.5, 30.0], "elements": "O O Si Si Si O O O Si O O Si O O Si O Si O Si Si O O O O O Si O Si O O O O Si O Si Si O O Si O O O O Si O O O O O O Si O O Si O O O O O O Si O Si O Si Si O O O Si Si O O O O O O O Hf O O Hf O Hf O Hf Hf O Hf O Hf Hf O O Hf O O O Hf O O O O O O Hf O O Hf O O Hf O O Hf O Hf O Hf O Hf Hf Hf O Hf O Hf O O O Hf O O O O O O O O O Hf O O Hf O Rb O O Rb O Ta O O Rb Rb Ta Ta O O O O Ta O O", "tags": "11100011100110011011101000011110000000100010011110101111001111101011100022111121112122111221121122212221122111211111211112212211121212112211111211111111111111111111", "positions_angstrom": [[6.154, 8.451, 10.131], [10.209, 1.133, 9.833], [0.986, 6.699, 11.0], [5.177, 0.056, 7.058], [10.236, 8.836, 7.444], [8.065, 0.122, 8.757], [3.175, 3.661, 12.505], [1.72, 0.108, 10.883], [6.044, 0.722, 12.818], [1.141, 4.42, 7.837], [4.697, 5.555, 5.877], [9.243, 9.93, 17.021], [8.771, 3.293, 14.912], [2.021, 5.082, 5.472], [1.091, 3.98, 6.271], [1.966, 7.956, 11.253], [4.44, 8.687, 13.476], [6.965, 6.523, 7.02], [9.282, 10.287, 9.743], [4.82, 4.662, 9.688], [1.023, 6.414, 9.416], [5.476, 10.496, 8.621], [8.297, 6.923, 9.436], [4.266, 1.364, 6.658], [8.49, 2.088, 7.028], [3.159, 6.142, 6.003], [2.283, 10.496, 5.687], [5.518, 9.942, 10.116], [10.362, 5.93, 14.596], [9.997, 7.113, 11.469], [5.45, 5.938, 10.441], [9.384, 10.019, 6.648], [2.674, 8.983, 6.201], [4.204, 9.258, 6.778], [2.622, 1.268, 6.671], [8.585, 3.684, 6.684], [8.774, 4.814, 7.864], [2.877, 6.382, 7.59], [1.379, 1.282, 9.789], [6.706, 0.15, 6.451], [2.934, 7.616, 5.319], [1.292, 8.655, 7.032], [1.566, 2.711, 10.598], [8.154, 0.487, 7.179], [1.854, 2.555, 6.092], [8.746, 9.347, 10.981], [3.202, 4.797, 9.571], [3.991, 9.65, 10.539], [5.043, 3.339, 10.589], [9.471, 7.399, 7.251], [4.765, 3.323, 12.265], [7.084, 4.106, 6.093], [7.435, 7.135, 11.85], [1.672, 3.711, 11.958], [7.263, 1.349, 13.663], [4.856, 7.592, 12.345], [10.009, 3.853, 5.838], [5.543, 4.683, 8.241], [3.058, 9.458, 12.984], [10.262, 4.813, 16.85], [8.617, 7.675, 10.85], [4.861, 5.942, 16.592], [2.671, 9.402, 11.398], [2.164, 1.002, 8.23], [5.923, 7.247, 11.202], [2.068, 5.464, 8.653], [1.349, 5.285, 11.664], [6.303, 0.377, 11.205], [4.784, 1.746, 12.77], [8.352, 6.4, 7.883], [6.032, 5.204, 6.767], [10.206, 9.215, 9.024], [9.459, 3.313, 23.036], [1.953, 10.173, 22.418], [7.424, 1.751, 17.767], [5.533, 9.124, 19.87], [7.873, 9.231, 17.742], [2.052, 1.828, 20.975], [3.395, 8.574, 22.866], [10.113, 7.11, 18.23], [6.21, 3.358, 16.128], [9.051, 8.516, 19.462], [10.037, 8.657, 24.681], [5.964, 3.814, 21.84], [1.984, 1.578, 24.343], [3.164, 1.537, 22.68], [6.283, 0.006, 18.07], [5.132, 5.706, 21.828], [3.584, 2.026, 19.416], [4.213, 3.355, 22.832], [8.77, 1.394, 22.832], [0.718, 0.069, 20.711], [2.628, 7.449, 18.525], [6.894, 4.729, 23.577], [6.077, 10.407, 21.653], [7.539, 4.384, 18.296], [9.85, 7.007, 22.795], [7.296, 7.72, 24.608], [6.021, 6.593, 23.656], [9.621, 3.316, 19.278], [9.964, 10.148, 22.541], [1.588, 3.529, 22.543], [2.064, 8.625, 24.496], [6.943, 1.995, 22.054], [8.978, 0.699, 16.059], [0.71, 6.9, 24.256], [1.807, 6.789, 22.558], [9.857, 1.615, 21.029], [6.227, 7.225, 20.59], [2.554, 5.004, 20.856], [1.976, 5.004, 24.566], [3.59, 9.12, 19.156], [7.765, 4.286, 21.023], [10.01, 10.14, 18.477], [7.736, 2.632, 19.61], [4.482, 1.141, 20.981], [8.803, 5.217, 22.797], [7.964, 6.804, 19.538], [0.787, 3.524, 20.535], [5.51, 3.273, 19.76], [0.388, 7.026, 16.316], [3.107, 5.15, 22.857], [0.595, 3.362, 24.237], [0.333, 8.516, 20.476], [8.466, 8.516, 23.203], [9.979, 1.396, 24.524], [1.594, 6.719, 20.317], [10.204, 5.35, 20.913], [4.585, 8.776, 17.388], [7.463, 10.31, 23.2], [5.55, 4.622, 17.962], [10.0, 5.187, 24.577], [7.875, 8.967, 21.043], [5.48, 8.365, 22.419], [7.496, 6.788, 22.218], [3.144, 8.11, 20.906], [4.025, 6.74, 23.918], [4.391, 10.497, 23.104], [4.378, 0.684, 18.256], [6.988, 0.711, 19.886], [9.269, 5.297, 18.913], [1.642, 2.663, 18.781], [5.368, 6.15, 19.197], [0.771, 10.246, 24.13], [3.674, 3.649, 17.833], [8.208, 3.634, 11.704], [9.821, 8.739, 16.061], [2.205, 10.482, 19.363], [9.916, 10.247, 13.646], [6.124, 0.495, 16.049], [10.416, 4.074, 14.943], [0.578, 3.375, 13.138], [1.054, 5.099, 18.957], [6.804, 5.92, 14.671], [3.42, 0.967, 15.53], [3.599, 7.353, 16.588], [7.299, 1.921, 15.75], [2.23, 5.761, 16.562], [1.361, 3.108, 15.846], [4.322, 7.902, 14.839], [5.582, 9.826, 13.512], [1.803, 4.098, 17.451], [5.841, 4.233, 12.922], [1.957, 8.161, 15.929]]}, "structure_after_r2SCAN": {"cell_angstrom": [10.5, 10.5, 30.0], "elements": "O O Si Si Si O O O Si O O Si O O Si O Si O Si Si O O O O O Si O Si O O O O Si O Si Si O O Si O O O O Si O O O O O O Si O O Si O O O O O O Si O Si O Si Si O O O Si Si O O O O O O O Hf O O Hf O Hf O Hf Hf O Hf O Hf Hf O O Hf O O O Hf O O O O O O Hf O O Hf O O Hf O O Hf O Hf O Hf O Hf Hf Hf O Hf O Hf O O O Hf O O O O O O O O O Hf O O Hf O Rb O O Rb O Ta O O Rb Rb Ta Ta O O O O Ta O O", "tags": "11100011100110011011101000011110000000100010011110101111001111101011100022111121112122111221121122212221122111211111211112212211121212112211111211111111111111111111", "positions_angstrom": [[6.103, 8.369, 10.026], [10.211, 1.116, 9.839], [0.986, 6.667, 11.014], [5.177, 0.056, 7.058], [10.236, 8.836, 7.444], [8.065, 0.122, 8.757], [3.216, 3.575, 12.448], [1.726, 0.108, 10.893], [6.098, 0.61, 12.731], [1.141, 4.42, 7.837], [4.697, 5.555, 5.877], [9.402, 9.759, 16.845], [8.816, 3.128, 14.745], [2.021, 5.082, 5.472], [1.091, 3.98, 6.271], [1.916, 7.962, 11.25], [4.465, 8.591, 13.403], [6.965, 6.523, 7.02], [9.276, 10.275, 9.751], [4.827, 4.607, 9.685], [1.021, 6.403, 9.421], [5.476, 10.496, 8.621], [8.301, 6.916, 9.43], [4.266, 1.364, 6.658], [8.49, 2.088, 7.028], [3.159, 6.142, 6.003], [2.283, 10.496, 5.687], [5.493, 9.868, 10.078], [10.426, 5.758, 14.439], [9.981, 7.041, 11.471], [5.521, 5.836, 10.438], [9.384, 10.019, 6.648], [2.674, 8.983, 6.201], [4.204, 9.258, 6.778], [2.622, 1.268, 6.671], [8.585, 3.684, 6.684], [8.774, 4.814, 7.864], [2.877, 6.382, 7.59], [1.385, 1.269, 9.785], [6.706, 0.15, 6.451], [2.934, 7.616, 5.319], [1.292, 8.655, 7.032], [1.608, 2.717, 10.504], [8.154, 0.487, 7.179], [1.854, 2.555, 6.092], [8.753, 9.314, 10.972], [3.217, 4.801, 9.554], [3.953, 9.613, 10.472], [5.024, 3.246, 10.522], [9.471, 7.399, 7.251], [4.802, 3.227, 12.209], [7.084, 4.106, 6.093], [7.405, 7.148, 11.829], [1.719, 3.667, 11.896], [7.364, 1.207, 13.501], [4.769, 7.544, 12.192], [10.009, 3.853, 5.838], [5.543, 4.683, 8.241], [3.087, 9.419, 12.966], [10.335, 4.596, 16.692], [8.62, 7.644, 10.858], [4.944, 5.691, 16.376], [2.671, 9.382, 11.39], [2.164, 1.002, 8.23], [5.913, 7.195, 11.141], [2.068, 5.464, 8.653], [1.418, 5.26, 11.646], [6.327, 0.29, 11.118], [4.845, 1.651, 12.705], [8.352, 6.4, 7.883], [6.032, 5.204, 6.767], [10.206, 9.215, 9.024], [9.607, 3.096, 22.82], [2.101, 9.957, 22.201], [7.545, 1.549, 17.589], [5.674, 8.914, 19.654], [8.033, 9.033, 17.532], [2.187, 1.61, 20.767], [3.543, 8.357, 22.649], [10.212, 6.895, 18.025], [6.259, 3.124, 15.958], [9.18, 8.302, 19.26], [10.185, 8.44, 24.464], [6.106, 3.605, 21.64], [2.131, 1.362, 24.126], [3.312, 1.32, 22.463], [6.407, -0.231, 17.879], [5.276, 5.489, 21.609], [3.696, 1.787, 19.212], [4.36, 3.139, 22.616], [8.918, 1.178, 22.615], [0.854, -0.147, 20.494], [2.726, 7.248, 18.308], [7.042, 4.513, 23.36], [6.227, 10.181, 21.441], [7.639, 4.187, 18.082], [9.998, 6.79, 22.578], [7.444, 7.504, 24.391], [6.169, 6.377, 23.439], [9.732, 3.108, 19.074], [10.112, 9.932, 22.324], [1.736, 3.312, 22.326], [2.212, 8.408, 24.28], [7.114, 1.793, 21.78], [9.138, 0.54, 15.895], [0.858, 6.683, 24.039], [1.955, 6.572, 22.341], [10.003, 1.406, 20.815], [6.348, 7.006, 20.386], [2.693, 4.786, 20.63], [2.124, 4.788, 24.349], [3.726, 8.899, 18.965], [7.895, 4.099, 20.784], [10.151, 9.96, 18.308], [7.866, 2.402, 19.433], [4.616, 0.915, 20.761], [8.951, 5.0, 22.58], [8.073, 6.606, 19.33], [0.905, 3.299, 20.335], [5.62, 3.059, 19.556], [0.512, 6.845, 16.135], [3.255, 4.933, 22.64], [0.743, 3.145, 24.02], [0.469, 8.298, 20.26], [8.614, 8.3, 22.986], [10.127, 1.18, 24.308], [1.718, 6.496, 20.129], [10.344, 5.132, 20.72], [4.727, 8.532, 17.216], [7.611, 10.094, 22.984], [5.65, 4.398, 17.79], [10.148, 4.971, 24.361], [8.007, 8.754, 20.833], [5.628, 8.148, 22.202], [7.639, 6.574, 22.001], [3.301, 7.873, 20.687], [4.173, 6.524, 23.701], [4.539, 10.281, 22.887], [4.52, 0.475, 18.039], [7.146, 0.467, 19.672], [9.352, 5.083, 18.745], [1.737, 2.432, 18.581], [5.474, 5.96, 18.973], [0.919, 10.03, 23.914], [3.767, 3.417, 17.628], [8.275, 3.424, 11.766], [9.996, 8.587, 15.872], [2.363, 10.278, 19.158], [10.199, 10.209, 13.556], [6.28, 0.262, 15.852], [10.46, 3.91, 14.833], [0.603, 3.246, 12.993], [1.161, 4.887, 18.756], [6.959, 5.797, 14.595], [3.605, 0.996, 15.387], [3.705, 7.113, 16.437], [7.414, 1.732, 15.618], [2.312, 5.542, 16.374], [1.427, 2.91, 15.652], [4.457, 7.727, 14.707], [5.624, 9.707, 13.386], [1.904, 3.874, 17.275], [5.89, 4.141, 12.835], [2.089, 7.927, 15.691]]}, "run_times": ["melt and quench of 2 cells with the learned potential PET-MAD, 64 runs (164 atoms): 2,657 to 6,683 s each on 4 vCPUs (AMD EPYC, Intel Xeon).", "r²SCAN relaxation, 128 runs (164 atoms): 102 to 1,099 s each on 16 vCPUs (AMD EPYC, Intel Xeon).", "HSE06 single point, 4 runs (164 atoms): 450 to 1,037 s each on 16 vCPUs (AMD EPYC, Intel Xeon)."]}